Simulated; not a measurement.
{"formula": "ScTaFe2", "space_group": "P4/mmm", "property": "plasma frequency and Fermi velocity", "method": {"name": "r²SCAN", "program": "The DFT code and BoltzTraP2 26.3.1", "known_error": "In our tests on 28 metals, its plasma frequencies missed the measured ones by 13% in the median and were mostly too high, most of all in the magnets Fe and FeSn, at 1.7 and 2.6 times the measured."}, "notes": ["BoltzTraP2 interpolated the bands from 780 irreducible k-points. The sums over the Fermi surface are at 300 K, without spin–orbit coupling. The plasma frequency is Drude's, unscreened. All electrons are taken to have one mean free path λ, which isn't calculated. Correlations that make electrons heavier are left out.", "These are the figures of the magnetic order that is given, and can change much with that order.", "The remaining notes are on the crystal's structure and ground state.", "r²SCAN puts the magnetic metals Cr, Fe and Co too low in energy beside many of their compounds, so one that has been made can seem unstable, most of all where that element is among its competing phases.", "r²SCAN can give a metal moments that are too large, or that the real one lacks, and can choose the wrong order."], "structure": {"cell": {"a": 3.073, "c": 6.199}, "sites": [["Sc", "1a", 0, 0, 0], ["Ta", "1b", 0, 0, 0.5], ["Fe", "2h", 0.5, 0.5, 0.2703]], "relaxed_in": "r²SCAN", "starting_structure": "a calculated one from the Alexandria database"}, "values": {"plasma_frequency_eV": 3.39, "rms_fermi_velocity_1e5_m_per_s": 4.65, "resistivity_times_mean_free_path_1e-16_ohm_m2": 21.3, "lowest_plasma_frequency_eV": 2.58, "highest_plasma_frequency_eV": 3.73, "resistivity_times_mean_free_path_along_best_axis_1e-16_ohm_m2": 17.1, "resistivity_times_mean_free_path_along_worst_axis_1e-16_ohm_m2": 41.1}, "ground_state": {"method": "r²SCAN", "program": "dft", "energy_above_hull_meV_per_atom": 103, "magnetic_order": "antiferromagnetic"}, "notes_on_the_results": {"notes": ["The plasma frequency is 3.73 eV in the ab plane and 2.58 along c, with a root mean square of 3.39. On their own k-mesh, these sums have 0.30 states per eV and atom at the Fermi level.", "The resistivity times λ is 17.1 × 10⁻¹⁶ Ω m² in the ab plane and 41.1 along c, with a harmonic mean of 21.3."]}, "run_times": {"this_property": ["r²SCAN single point with band energies, 5 runs (4 atoms, 3,584 k-points, spin-polarised): from 12 s (bands at 320 k-points) to 25 s (bands at 312 k-points) on 16 vCPUs (AMD EPYC), summing to 89 s.", "BoltzTraP2, band interpolation and Boltzmann transport, 3 runs (4 atoms, 10 bands): from 8 s (780 irreducible k-points) to 11 s (312 irreducible k-points) on 4 vCPUs (AMD EPYC), summing to 28 s.", "Together these used 26 vCPU-minutes."]}}